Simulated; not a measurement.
{"reaction": "BiH2(NHMe) → BiH3 + HN=CH2", "what": "β-Hydride elimination from NHMe in dihydrido(methylamido)bismuth, in the gas", "ligands": {"NHMe": "methylamido"}, "about": "Each species is calculated as one uncharged molecule in vacuum, in its lowest form found, whatever its form in a real solid, liquid or vapour. Molecules are chosen to fill series, and some have never been made.", "series": ["β-Hydride elimination from NHMe in MH2(NHMe), in the gas", "β-Hydride elimination from X in BiH2X, in the gas"], "method": {"program": "The DFT code, in Gaussian basis sets, with all electrons and scalar relativity (X2C).", "structures": "Shapes, conformers and spins were searched with the learned potential OrbMol-v2. The lowest few of each spin were then relaxed in PBE0-D3(BJ), which also gave the harmonic vibrations. That used x2c-TZVPPall on C and H, and the energies' basis on other atoms.", "energies": "Single points on those structures, each with a search for lower electronic states, in x2c-TZVPPall (quadruple zeta from K on) with added diffuse functions, and with no counterpoise correction. Open shells are unrestricted, and so is a singlet where that lowers it. Each species has the spin that is lowest in ωB97M-V, which is the main method. ωB97M(2) is a double hybrid.", "CCSD(T)": "On restricted Hartree–Fock orbitals, in x2c-TZVPPall, plus MP2's change on going to x2c-QZVPPall with added diffuse functions. Hf to Hg instead have cc-pwCVTZ-PP and cc-pwCVQZ-PP, with core potentials. The valence is correlated, with any shells just under it, and the rest is frozen. It isn't extrapolated to a complete basis.", "thermal_terms": "An ideal gas at 1 bar, of rigid rotors with PBE0-D3(BJ)'s unscaled harmonic vibrations. The entropy of modes under about 100 cm⁻¹ is damped by Grimme's formula. Only one conformer counts, so entropies and free energies of floppy molecules are rough. All the methods share these terms, and the spin–orbit shift.", "charges_and_bond_orders": "Intrinsic charges and spin populations come from the DFT code's own form of intrinsic atomic orbitals, and bond orders are Wiberg–Mayer indices in similar orbitals.", "spin_orbit_coupling": "Its shift is that of self-consistent two-component PBE0, in a triple-zeta basis with spin–orbit core potentials on heavy atoms. A light degenerate radical has its first-order lowering instead, and a free F, Cl or Br atom has its hydride's shift plus that lowering (an atom's from the DFT code's built-in PBE atom)."}, "check_against_measurements": "This kind of step is unchecked, as the check had no such case. On 16 measured enthalpies of reductive elimination (of H2, CH4, SiH4 or a halogen, mostly from groups 13 and 14), ωB97M-V is off by a mean of 11 kJ/mol (3.7%), and passes the marks that were set beforehand.", "check_of_the_search": "Of 139 random reactions that were searched again, with 2.5 times the effort and other random starts, 0 of 263 species and 2 of 32 saddles came out over 4 kJ/mol lower. The largest fall in a barrier was 41 kJ/mol (13%). The reaction enthalpies moved by a mean of 0.1 kJ/mol (0.04%). That leaves out 1 whose repeat hadn't ended.", "products_less_reactants": {"enthalpy_at_298_K_kJ_per_mol": {"ωB97M-V": 75.1, "PBE0-D3(BJ)": 87.6, "r²SCAN-D4": 84.3, "ωB97M(2)": 79.2, "CCSD(T)": 74.1}, "agreement": "The 5 values agree on its sign. They span 13 kJ/mol, or 18% of ωB97M-V's.", "its_parts_kJ_per_mol": {"ωB97M-V electronic energy": 94.0, "spin–orbit shift": -0.9, "PBE0-D3(BJ) zero-point energy": -21.9, "heating to 298 K": 4.0}, "PBE0-D3(BJ)_entropy_at_298_K_J_per_mol_K": 143, "ωB97M-V_Gibbs_energy_at_1_bar_kJ_per_mol": {"298 K": 33, "500 K": 4, "700 K": -24}, "D3(BJ)_dispersion's_part_of_PBE0's_value_kJ_per_mol": 7.7}, "barrier": {"path": "One step, in the reactant's spin, in which a hydrogen moves from the ligand's β carbon to the centre, through a four-membered ring. No other mechanism was searched, and one may be faster.", "search": "It's the lowest found in 16 tries with the learned potential OrbMol-v2, refined in PBE0-D3(BJ). It was followed downhill to both sides in PBE0-D3(BJ) too.", "check_against_measurements": "This reaction counts as unchecked, as the check had too few cases like it. A check on 9 measured activation energies (of β-hydride elimination from alkyls of B, Al and Ga, and of the decay of SiH4, Si2H6 and GeH4) missed its marks, as only 5 gave a saddle in PBE0. With ωB97M-V added for such saddles, 9 of the same cases give one, and ωB97M-V is off by a mean of 10 kJ/mol (6.3%), and most on Si2H6, whose saddle lies under its products. Its changes between like molecules are 83% off, and too few are clear for a verdict.", "from_the_separate_reactants_to_the_saddle_without_tunnelling": {"enthalpy_at_298_K_kJ_per_mol": {"ωB97M-V": 283.4, "PBE0-D3(BJ)": 277.5, "r²SCAN-D4": 268.3, "ωB97M(2)": 289.9, "CCSD(T)": 286.2}, "agreement": "The 5 values agree on its sign. They span 22 kJ/mol, or 8% of ωB97M-V's.", "its_parts_kJ_per_mol": {"ωB97M-V electronic energy": 304.6, "spin–orbit shift": 0.3, "PBE0-D3(BJ) zero-point energy": -20.9, "heating to 298 K": -0.6}, "PBE0-D3(BJ)_entropy_at_298_K_J_per_mol_K": -6, "ωB97M-V_Gibbs_energy_at_1_bar_kJ_per_mol": {"298 K": 285, "500 K": 286, "700 K": 286}, "D3(BJ)_dispersion's_part_of_PBE0's_value_kJ_per_mol": -1.0}, "saddle_in_PBE0-D3(BJ)": {"imaginary_wavenumber_cm⁻¹": 870, "breaking": [{"bond": "C–H", "length_Å": 2.06, "order": 0.21}, {"bond": "Bi–N", "length_Å": 2.291, "order": 0.51}], "forming": [{"bond": "Bi–H", "length_Å": 2.205, "order": 0.42}], "moving_hydrogen's_intrinsic_charge_e": -0.37, "centre's_intrinsic_charge_e": 0.63, "atoms_Å": "Bi 0.000 0.000 0.000; H -0.423 -1.582 -0.942; H -1.370 0.819 -0.801; C -1.362 -0.429 2.581; N -1.445 -1.036 1.446; H -0.635 1.277 1.682; H -0.399 -0.181 3.000; H -2.215 -0.337 3.253; H -2.361 -1.319 1.132"}}, "rates": {"method": "Transition-state theory for this one path, with no tunnelling or recrossing. It's capped where the step or its reverse would outrun the collisions of hard spheres 5 Å across. It's the forward rate alone, in the high-pressure limit, so a small molecule at a reactor's pressure can be far slower, and a surface far faster. The rates aren't checked against measurements, and an error of 10 kJ/mol changes one 8-fold at 300 °C. The methods share their entropies, whose error can be tenfold too, and isn't in the spread.", "200 °C": {"log10_of_the_rate_per_s": {"ωB97M-V": -18.6, "PBE0-D3(BJ)": -17.9, "r²SCAN-D4": -16.9, "ωB97M(2)": -19.3, "CCSD(T)": -18.9}, "spread_across_methods_in_powers_of_ten": 2.4, "in_ωB97M-V": {"set_by": "the saddle", "ΔH_kJ_per_mol": 284, "log10_of_the_prefactor_of_exp(−ΔH/RT)_per_s": 12.8}}, "300 °C": {"log10_of_the_rate_per_s": {"ωB97M-V": -13.0, "PBE0-D3(BJ)": -12.5, "r²SCAN-D4": -11.6, "ωB97M(2)": -13.6, "CCSD(T)": -13.3}, "spread_across_methods_in_powers_of_ten": 2.0, "in_ωB97M-V": {"set_by": "the saddle", "ΔH_kJ_per_mol": 284, "log10_of_the_prefactor_of_exp(−ΔH/RT)_per_s": 12.9}}, "400 °C": {"log10_of_the_rate_per_s": {"ωB97M-V": -9.1, "PBE0-D3(BJ)": -8.6, "r²SCAN-D4": -7.9, "ωB97M(2)": -9.6, "CCSD(T)": -9.3}, "spread_across_methods_in_powers_of_ten": 1.7, "in_ωB97M-V": {"set_by": "the saddle", "ΔH_kJ_per_mol": 285, "log10_of_the_prefactor_of_exp(−ΔH/RT)_per_s": 13.0}}}, "species": [{"species": "BiH2(NHMe)", "name": "dihydrido(methylamido)bismuth", "formula": "CH6BiN", "spin": "singlet", "starts_relaxed": {"by the learned potential": 24, "by DFT, until clearly higher": 2}, "in_PBE0-D3(BJ)": {"bonds_to_the_centre": [{"ligand": "H", "count": 1, "distances_Å": {"Bi–H": 1.807}, "bond_order": 0.93, "relaxed_force_constant_N_per_m": 180, "ligand's_intrinsic_charge_e": -0.14}, {"ligand": "H", "count": 1, "distances_Å": {"Bi–H": 1.789}, "bond_order": 0.97, "relaxed_force_constant_N_per_m": 195, "ligand's_intrinsic_charge_e": -0.11}, {"ligand": "NHMe", "count": 1, "distances_Å": {"Bi–N": 2.137}, "bond_order": 0.89, "relaxed_force_constant_N_per_m": 215, "ligand's_intrinsic_charge_e": -0.33}], "angles_degrees": {"H–Bi–H": [89], "H–Bi–N": [91, 96]}, "centre's_charge_e": {"intrinsic": 0.58, "Bader": 1.06}, "dipole_moment_D": 1.15, "highest_filled_level_eV": -6.56, "orbital_gap_eV": 5.73, "zero_point_energy_kJ_per_mol": 173.9, "entropy_at_298_K_J_per_mol_K": 326, "strongest_harmonic_infrared_bands_[cm⁻¹,km/mol]": [[460, 70], [1107, 49], [1754, 280], [1819, 233], [2979, 76]], "atoms_Å": "Bi 0.000 0.000 0.000; H -0.013 1.802 -0.139; H 1.354 0.126 1.163; C -1.389 0.939 2.587; N -1.422 -0.116 1.591; H -1.542 1.952 2.190; H -0.420 0.930 3.090; H -2.154 0.757 3.349; H -2.345 -0.185 1.181"}}, {"species": "BiH3", "name": "bismuth trihydride", "formula": "H3Bi", "spin": "singlet", "starts_relaxed": {"by the learned potential": 16, "by DFT, until clearly higher": 3}, "in_PBE0-D3(BJ)": {"bonds_to_the_centre": [{"ligand": "H", "count": 3, "distances_Å": {"Bi–H": 1.785}, "bond_order": 0.99, "relaxed_force_constant_N_per_m": 199, "ligand's_intrinsic_charge_e": -0.1}], "angles_degrees": {"H–Bi–H": [90]}, "centre's_charge_e": {"intrinsic": 0.28, "Bader": 0.84}, "dipole_moment_D": 1.04, "highest_filled_level_eV": -7.7, "orbital_gap_eV": 7.14, "zero_point_energy_kJ_per_mol": 46.7, "entropy_at_298_K_J_per_mol_K": 241, "strongest_harmonic_infrared_bands_[cm⁻¹,km/mol]": [[755, 44], [775, 25], [1829, 207], [1839, 478]], "atoms_Å": "Bi 0.000 0.000 0.000; H 1.540 -0.833 -0.344; H 0.886 1.495 0.410; H 0.079 -0.530 1.702"}}, {"species": "HN=CH2", "name": "methanimine", "formula": "CH3N", "smiles": "C=N", "spin": "singlet"}], "run_times": ["search over shapes, conformers and spins, with the learned potential OrbMol-v2, 3 runs (4 to 9 atoms): 15 to 25 s each on 4 vCPUs (AMD EPYC).", "PBE0-D3(BJ) relaxations and vibrations, in the DFT code, 3 runs (4 to 9 atoms): 31 to 173 s each on 4 vCPUs (AMD EPYC).", "single points in four functionals, with PBE0's charges and bond orders, in the DFT code, 4 runs (4 to 9 atoms): 17 to 139 s each on 4 vCPUs (AMD EPYC).", "PBE0 single points without and with spin–orbit coupling, in the DFT code, 4 runs (4 to 9 atoms): 3 to 6 s each on 4 vCPUs (AMD EPYC).", "CCSD(T) in a triple-zeta basis, and MP2 in a quadruple-zeta one, in the DFT code, 2 runs (9 atoms): 20 to 23 s each on 16 vCPUs (AMD EPYC).", "CCSD(T) in a triple-zeta basis, and MP2 in a quadruple-zeta one, in the DFT code (4 atoms): 10 s on 8 vCPUs (AMD EPYC).", "CCSD(T) in a triple-zeta basis, and MP2 in a quadruple-zeta one, in the DFT code (5 atoms): 10 s on 4 vCPUs (AMD EPYC).", "search for the saddle point, with the learned potential OrbMol-v2 (9 atoms): 124 s on 4 vCPUs (AMD EPYC).", "PBE0-D3(BJ) saddle search and vibrations, in the DFT code (9 atoms): 343 s on 4 vCPUs (AMD EPYC)."]}